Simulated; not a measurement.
{"formula": "C6H6Cl2CuN4", "space_group": "P2_1", "property": "orbital make-up of the electronic states", "method": {"name": "r²SCAN+rVV10, with Löwdin's projections of the states", "program": "our DFT code", "known_error": "In our tests on 61 crystals, our DFT code and VASP agreed within 0.05 eV on a centre and 1 point on a share nine times in ten, but another choice of orbitals often changes a share by 10 to 60% of itself, and typically moves a centre by 0.1 eV, or by 0.3 for an early metal's d and 0.7 for a metal's p."}, "notes": ["Our DFT code projects the states on free atoms' orbitals, made orthogonal by Löwdin's method, and our own script averages over energy, so counts and shares are approximate.", "A shell's centre is the mean energy of the middle 80% of its filled states, over all its element's atoms, and its marks are the means around their 10% and 90% points. Its count includes its share of the bonds, so a formally empty shell has one too.", "Energies are from the valence-band top, and states are counted down to −12 eV. A shell may have gaps between its marks, so its centre is a mean and needn't be a level. Weight in a distant band can pull a mark far out, and the centre too.", "The shares of the highest filled and the lowest empty state are means over any states that are degenerate with them. Those within 0.3 eV can differ, since a flatter band nearby can outweigh that state.", "The rest of the states lies in shells that aren't named, such as most elements' outer s, or in no orbital, as between the atoms. Most metals' empty p shells aren't projected on, so their neighbours' counts and shares take in part of that weight.", "The remaining notes are on the crystal's structure and ground state.", "r²SCAN binds monovalent Cu in halides too weakly against divalent Cu and the metal, by 0.3 to 0.5 eV for each Cu atom in our tests against measurement. So it makes the real CuCl, CuBr and CuI unstable, and halides with less Cu too stable.", "Without a U, the gap in r²SCAN+rVV10 of a compound with moments on an open d shell can be several times too narrow.", "r²SCAN+rVV10 can choose the wrong magnetic order, or give one to a crystal that really has none."], "caution": "Some of these results are doubtful; see the notes after them.", "values": {"filled_shells": {"Cu 3d": {"electrons_per_atom": 9.3, "centre_eV": -2.26, "lower_mark_eV": -4.1, "upper_mark_eV": -0.8}, "C 2p": {"electrons_per_atom": 2.6, "centre_eV": -5.63, "lower_mark_eV": -10.6, "upper_mark_eV": -0.9}, "N 2p": {"electrons_per_atom": 3.6, "centre_eV": -5.96, "lower_mark_eV": -10.8, "upper_mark_eV": -2.0}, "H 1s": {"electrons_per_atom": 0.6, "centre_eV": -7.48, "lower_mark_eV": -11.0, "upper_mark_eV": -5.1}, "Cl 3p": {"electrons_per_atom": 5.6, "centre_eV": -1.99, "lower_mark_eV": -3.5, "upper_mark_eV": -0.7}}, "shares_within_0.3_eV_of_the_valence_band_top_percent": {"C 2p": 49, "Cl 3p": 17, "N 2p": 17, "Cu 3d": 13, "the rest": 4}, "shares_within_0.3_eV_of_the_conduction_band_bottom_percent": {"Cu 3d": 55, "Cl 3p": 21, "N 2p": 13, "C 2p": 1, "H 1s": 1, "the rest": 8}, "shares_of_the_highest_filled_state_percent": {"C 2p": 73, "N 2p": 19, "Cl 3p": 4, "Cu 3d": 3, "the rest": 1}, "shares_of_the_lowest_empty_state_percent": {"Cu 3d": 55, "Cl 3p": 21, "N 2p": 13, "C 2p": 1, "H 1s": 1, "the rest": 9}}, "structure": {"cell": {"a": 3.744, "b": 14.715, "c": 7.607, "beta": 93.14}, "sites": [["Cu", "2a", 0.1393, 0.0017, 0.3571], ["C", "2a", -0.0119, 0.1515, 0.6415], ["C", "2a", 0.0667, 0.157, 0.8194], ["C", "2a", 0.2817, 0.3129, 0.3225], ["C", "2a", 0.2809, 0.0297, 0.7197], ["C", "2a", 0.3993, 0.3369, 0.4903], ["C", "2a", 0.4469, 0.9448, 0.6842], ["N", "2a", 0.1236, 0.0721, 0.5809], ["N", "2a", 0.2478, 0.079, 0.8662], ["N", "2a", 0.3824, 0.382, 0.2144], ["N", "2a", 0.4337, 0.9191, 0.5157], ["H", "2a", 0.0048, 0.2082, 0.914], ["H", "2a", 0.1593, 0.6978, 0.4448], ["H", "2a", 0.1368, 0.2541, 0.2726], ["H", "2a", 0.323, 0.3869, 0.0817], ["H", "2a", 0.3524, 0.0638, 0.9896], ["H", "2a", 0.3697, 0.3025, 0.6134], ["Cl", "2a", 0.1283, 0.8992, 0.1354], ["Cl", "2a", 0.2829, 0.5964, 0.7706]], "relaxed_in": "r²SCAN+rVV10", "starting_structure": "a measured one from the Crystallography Open Database"}, "ground_state": {"method": "r²SCAN+rVV10", "program": "our DFT code", "energy_above_hull_meV_per_atom": 180, "magnetic_order": "antiferromagnetic"}, "notes_on_the_results": {"notes": ["What a shell has below the lowest energy that is counted, as in the 2s bands of N, O and F, is left out, so its count can be short. That limit may run through a band here, so the marks and centres of C 2p, N 2p and H 1s may depend on it."]}, "run_times": {"this_property": ["Our DFT code, r²SCAN+rVV10 single point with density of states (76 atoms, 63 k-points, 240-point k-mesh for the density of states, spin-polarised): 22 min on 16 vCPUs (Intel Xeon)."]}}